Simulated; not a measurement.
{"formula": "LiPb2PaS5", "space_group": "Cmc2_1", "property": "orbital make-up of the electronic states", "method": {"name": "r²SCAN+rVV10, with Löwdin's projections of the states", "program": "our DFT code", "known_error": "In our tests on 61 crystals, our DFT code and VASP agreed within 0.05 eV on a centre and 1 point on a share nine times in ten, but another choice of orbitals often changes a share by 10 to 60% of itself, and typically moves a centre by 0.1 eV, or by 0.3 for an early metal's d and 0.7 for a metal's p."}, "notes": ["Our DFT code projects the states on free atoms' orbitals, made orthogonal by Löwdin's method, and our own script averages over energy, so counts and shares are approximate.", "A shell's centre is the mean energy of the middle 80% of its filled states, over all its element's atoms, and its marks are the means around their 10% and 90% points. Its count includes its share of the bonds, so a formally empty shell has one too.", "Energies are from the valence-band top, and states are counted down to −12 eV, or −17 for Pb 6s, Pb 6p, Pa 6d and S 3p. A shell may have gaps between its marks, so its centre is a mean and needn't be a level. Weight in a distant band can pull a mark far out, and the centre too.", "In reality the 5f states of Pa are much changed by spin–orbit coupling and by correlation, which are left out, so their figures are only a rough guide.", "The shares of the highest filled and the lowest empty state are means over any states that are degenerate with them. Those within 0.3 eV can differ, since a flatter band nearby can outweigh that state.", "The rest of the states lies in shells that aren't named, such as most elements' outer s, or in no orbital, as between the atoms. Most metals' empty p shells aren't projected on, so their neighbours' counts and shares take in part of that weight.", "The d shell of Pa is wide enough to take in part of the neighbours' states, so its weight in the filled states can be too high.", "These states are calculated without spin–orbit coupling, which would split Pb 6p.", "The remaining notes are on the crystal's structure and ground state.", "Few compounds of Pa have been made, so a missing competing phase is likelier than usual.", "Without spin–orbit coupling, the gap in r²SCAN+rVV10 of a compound of Pb, Bi or Po can be far wider than the real one, as it is in PbTe and Bi₂Te₃.", "With spin–orbit coupling a gap in r²SCAN+rVV10 is usually too narrow, so it needn't be nearer the real one than the gap without."], "values": {"filled_shells": {"Pb 6s": {"electrons_per_atom": 1.9, "centre_eV": -6.79, "lower_mark_eV": -9.2, "upper_mark_eV": -1.3}, "Pb 6p": {"electrons_per_atom": 1.5, "centre_eV": null, "lower_mark_eV": null, "upper_mark_eV": -1.2}, "Pa 6d": {"electrons_per_atom": 2.8, "centre_eV": null, "lower_mark_eV": null, "upper_mark_eV": -1.6}, "Pa 5f": {"electrons_per_atom": 1.7, "centre_eV": -1.61, "lower_mark_eV": -3.8, "upper_mark_eV": -0.8}, "S 3p": {"electrons_per_atom": 4.6, "centre_eV": -2.11, "lower_mark_eV": -3.9, "upper_mark_eV": -0.9}}, "shares_within_0.3_eV_of_the_valence_band_top_percent": {"S 3p": 69, "Pb 6s": 15, "Pb 6p": 7, "Pa 5f": 4, "Pa 6d": 2, "the rest": 3}, "shares_within_0.3_eV_of_the_conduction_band_bottom_percent": {"Pa 5f": 91, "S 3p": 3, "Pb 6p": 3, "Pa 6d": 2, "the rest": 2}, "shares_of_the_highest_filled_state_percent": {"S 3p": 66, "Pb 6s": 19, "Pb 6p": 6, "Pa 5f": 4, "Pa 6d": 2, "the rest": 3}, "shares_of_the_lowest_empty_state_percent": {"Pa 5f": 91, "Pb 6p": 4, "S 3p": 2, "the rest": 3}}, "structure": {"cell": {"a": 4.037, "b": 17.134, "c": 12.652}, "sites": [["Li", "4a", 0, 0.0557, 0], ["Pb", "4a", 0, 0.3927, 0.1594], ["Pb", "4a", 0, 0.4099, 0.7982], ["Pa", "4a", 0, 0.2838, 0.4313], ["S", "4a", 0, 0.0028, 0.173], ["S", "4a", 0, 0.1314, 0.4548], ["S", "4a", 0, 0.1991, 0.0637], ["S", "4a", 0, 0.2312, 0.7928], ["S", "4a", 0, 0.433, 0.3948]], "relaxed_in": "r²SCAN+rVV10", "starting_structure": "a calculated one from the Alexandria database"}, "ground_state": {"method": "r²SCAN+rVV10", "program": "our DFT code", "energy_above_hull_meV_per_atom": 23, "magnetic_order": "none"}, "notes_on_the_results": {"notes": ["Part of Pb 6p lies far down, among the s bands, which pull its lower mark down to −12.0 eV, and can pull its centre too, which comes out at −3.85 eV, so neither is given as a value.", "Part of Pa 6d lies far down, among the s bands, which pull its lower mark down to −12.2 eV, and can pull its centre too, which comes out at −4.65 eV, so neither is given as a value."]}, "run_times": {"this_property": ["Our DFT code, r²SCAN+rVV10 single point with density of states (18 atoms, 147 k-points, 980-point k-mesh for the density of states): 66 s on 16 vCPUs (AMD EPYC)."]}}